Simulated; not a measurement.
{"formula": "Ti2VNi9", "space_group": "P4/mmm", "property": "Bader charges", "method": {"name": "r²SCAN, with Bader's analysis of the density", "program": "our DFT code", "known_error": "In our tests on over 100 crystals, our DFT code's and VASP's mean charges of an element differed by 0.01 e in the median, and by about 0.3 e at most, in perchlorates, where our DFT code's match a calculation with all the electrons."}, "notes": ["Sites are numbered by element in the order of the structure's list, and are given only where an element's atoms differ by 0.05 e or more.", "A Bader charge is not an oxidation state: in a salt it's usually smaller, and in an alloy it also counts how the atoms share the space.", "Our own script averages the atoms' charges, and gives any maximum of the density on a bond between two like atoms of a non-metal or metalloid to those atoms.", "Electrons between the atoms, as in an electride, count as an atom's unless the density has a maximum there.", "The remaining notes are on the crystal's structure and ground state.", "r²SCAN can give a metal moments that are too large, or that the real one lacks, and can choose the wrong order."], "caution": "The crystal's structure or ground state is in some doubt; see the notes after the results.", "structure": {"cell": {"a": 3.555, "c": 10.709}, "sites": [["Ti", "2g", 0, 0, 0.3322], ["V", "1a", 0, 0, 0], ["Ni", "1c", 0.5, 0.5, 0], ["Ni", "2e", 0, 0.5, 0.5], ["Ni", "2h", 0.5, 0.5, 0.3326], ["Ni", "4i", 0, 0.5, 0.1655]], "relaxed_in": "r²SCAN", "starting_structure": "a calculated one from the Alexandria database"}, "values": {"mean_charges_e": {"Ti": 1.46, "V": 1.14, "Ni": -0.45}, "charges_of_unlike_sites_e": {"Ni1": -0.39, "Ni2": -0.48, "Ni3": -0.49, "Ni4": -0.43}, "mean_basin_volumes_Å3": {"Ti": 8.8, "V": 9.3, "Ni": 12.0}}, "ground_state": {"method": "r²SCAN", "program": "our DFT code", "energy_above_hull_meV_per_atom": 40, "magnetic_order": "ferromagnetic", "kind_of_order_is_decided_in_this_method": false}, "notes_on_the_results": {"notes": ["The remaining notes are on the crystal's structure and ground state.", "Another structure of this formula, one from the Materials Project in space group P-6m2, lies 21 meV per atom below the crystal.", "The magnetic order is undecided, since the lowest states are too close to rank with confidence."]}, "run_times": {"this_property": ["Our DFT code, r²SCAN single point with Bader charges (12 atoms, 768 k-points, spin-polarised): 23 s on 16 vCPUs (AMD EPYC)."]}}